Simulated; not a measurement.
{"formula": "Ca3TaNb3N8", "space_group": "R-3m", "property": "optical response and colour of a metal", "method": {"name": "r²SCAN", "program": "dft", "known_error": "In our tests on 21 metals, its reflectance near 633 nm missed the measured one by 4 percentage points in the median, but by 19 to 28 in copper, TiN and AuAl₂, and in an earlier test by 38 in VN."}, "notes": ["The spectrum is that of independent particles, without local fields or spin–orbit coupling. The free electrons' damping isn't calculated, but taken as 0.1 eV. The transitions between bands are smeared by 0.1 eV, and their lifetimes, which would smooth peaks and dips, are left out.", "A reflectance is a flat surface's at normal incidence, and the colour is that of its mirror reflection in daylight. They and ε are means over polarisations. The film is free-standing and has that mean ε, and the sunlight is AM1.5G. The sphere is far smaller than the wavelength, and a value for a range is a mean over photon energy.", "The lowest plasmon is taken as the first energy at which ε₁ rises through zero with an ε₂ under 2, or under 5 if that zero is sharp. The strongest peak of energy loss can lie far higher."], "structure": {"cell": {"a": 6.26, "c": 16.848}, "sites": [["Ca", "9d", 0.5, 0, 0.5], ["Ta", "3a", 0, 0, 0], ["Nb", "9e", 0.5, 0, 0], ["N", "6c", 0, 0, 0.2609], ["N", "18h", 0.1636, 0.8364, 0.0669]], "relaxed_in": "r²SCAN", "starting_structure": "a calculated one from the Alexandria database"}, "values": {"unscreened_plasma_energy_of_free_electrons_eV": 3.5, "least_unscreened_plasma_energy_over_polarisations_eV": 2.69, "polarisation_of_plasmon_and_onset": "across c", "lowest_plasmon_eV": 1.38, "interband_onset_eV": null, "width_of_clear_window_above_plasmon_eV": 0.54, "reflectance_percent": {"450 nm": 34, "550 nm": 29, "633 nm": 24, "650 nm": 22}, "permittivity_at_633_nm": {"ε1": 8.3, "ε2": 1.2}, "interband_ε2": {"0.5 eV": 7.2, "0.75 eV": 3.9, "1 eV": 4.4, "1.25 eV": 0.72, "1.5 eV": 0.24, "2 eV": 1.4, "3 eV": 10, "5 eV": 5.1}, "colour_CIELAB": {"L*": 61, "a*": -4, "b*": -7, "C*": 8}, "sunlight_absorbed_by_an_opaque_piece_percent": 64, "daylight_through_a_10_nm_film_percent": 59, "width_of_hyperbolic_range_eV": 0.03, "absorption_of_a_small_sphere_in_water_um2_per_um3": {"400 to 700 nm": 7.1, "700 to 1350 nm": 14}, "mean_interband_ε2_from_800_to_2500_nm": 2.8}, "ground_state": {"method": "r²SCAN", "program": "dft", "energy_above_hull_meV_per_atom": 37, "magnetic_order": "none"}, "notes_on_the_results": {"notes": ["The free electrons' plasma energy is 3.50 eV (3.8 across c and 2.7 along c). The plasmon is given for light polarised across c, where the crystal conducts best. With the transitions between bands, the lowest plasmon lies at 1.38 eV, where that polarisation's ε₁ rises through zero and ε₂, with the free electrons' part, is 1.0. By axis, the lowest plasmons are: 1.38 eV across c and 1.23 eV along c.", "Up to 8 eV, the mean ε₂ of the transitions between bands has local peaks of 10 at 3.0 eV and 5.3 at 4.9 eV. For light polarised across c, the ε₂ of the transitions between bands is already over 1 at 0.3 eV, the lowest energy that is looked at, so no onset is given. But it falls under 1 higher up. Counting only energies below 5 eV, it stays there longest from 1.23 eV, and that stretch ends at 1.92 eV. It stays under 1 from the plasmon up to 1.92 eV, which is a clear window of 0.54 eV.", "At 633 nm, depending on the polarisation, it reflects 26% across c and 19% along c, a contrast of 8 points by the unrounded values.", "Between 0.5 and 5 eV, a small sphere of it in water absorbs with its most prominent peak at 1.24 eV, where its cross-section for each volume is 54 μm² per μm³ and ε is −3.2 + 1.7i for the polarisation that absorbs most. The sphere's plasmon needs ε₁ near −3.5 and a small ε₂.", "From 7.33 eV to 7.72 eV, ε₁ is negative for one polarisation and positive for another, and that is the widest of several such stretches. But to count as hyperbolic it has to be larger in size than ε₂ in both, and no such range is 0.05 eV wide. Within that stretch it comes nearest at 7.44 eV, where ε is −0.31 + 9.1i across c and 4.5 + 7.9i along c."]}, "run_times": {"this_property": ["r²SCAN single point with independent-particle optics (15 atoms, 7×7×7 k-mesh, 159 bands, k·p interpolation between the k-points): 1.7 min on 4 vCPUs (AMD EPYC)."]}}